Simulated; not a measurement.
{"material": "amorphous Hf₀.₈Si₀.₂O₁.₄₅N₀.₃₆ on monolayer MoTe₂", "family": "amorphous insulators on monolayer channels", "design": {"channel": "MoTe2", "host": "Hf", "guest": "Si", "share": 0.2, "nitrogen": 0.2}, "what": "one cell of amorphous Hf₀.₈Si₀.₂O₁.₄₅N₀.₃₆", "formula": "Hf28N12O52Si7", "method": "Quenched from the melt with the learned potential PET-MAD, which also gave the vibrations, and relaxed with its cell in r²SCAN (our DFT code). The gap with vibrations is from one snapshot, so its difference from the gap at rest is noisy. A gap is at Γ. It passes over one filled level for every 20 anions, and up to as many empty ones that are spread over fewer than ten atoms. The optical permittivity is from r²SCAN in VASP.", "check_against_measurements": {"summary": "This method failed its check, against 20 barriers for holes by photoemission on MoS₂ and WS₂ of one or more layers. A change of insulator was 1.31 eV off (root mean square), where 0.5 was allowed and predicting no change gives 1.28. The values were 1.0 eV off, and the worst, one each of TiO₂ and ZnO, 2.5 eV. Three changes of channel on silica were 0.95 eV off, against 0.57. Six conduction edges by internal photoemission were from 0.4 eV too low to 1.4 eV too high. These figures are from before hydrogen was tethered to the anions in the melt. The channel's gap, which the barrier for electrons subtracts, is unchecked, as are the density, the permittivity and the bonds.", "properties": {}}, "caveats": ["By our own rule, a cell is partly crystallised if its cations' strongest Bragg peak is over half a perfect crystal's. Glassy ones have 0.15 to 0.4 of it, and some lie between.", "The hybrid's gaps of these glasses can miss those of real films by about 2 eV either way. Silica's is 9.9 eV against a measured 8.9 (Afanas'ev and Stesmans, 2000)."], "quench_ps": 13.8, "partly_crystallised": false, "density_g_cm3": 7.591, "optical_permittivity_zz": 4.066, "gap_ev": {"r2scan": 3.802, "hse06": 4.733, "dielectric_dependent_pbe0": 5.45, "dielectric_dependent_pbe0_with_vibrations": 5.407}, "cations": {"Hf": {"anions_around": 5.893, "median_bond_angstrom": 2.097}, "Si": {"anions_around": 4.0, "median_bond_angstrom": 1.652}}, "largest_force_left_ev_angstrom": 0.048, "structure_from_learned_potential": {"lattice_angstrom": [[11.074, 0.0, 0.0], [0.0, 11.074, 0.0], [0.0, 0.0, 11.074]], "sites_fractional": [["O", 0.6447, 0.7926, 0.4442], ["Hf", 0.0682, 0.387, 0.5781], ["Hf", 0.3312, 0.2584, 0.6241], ["Hf", 0.9527, 0.0706, 0.3446], ["O", 0.7861, 0.6466, 0.3217], ["O", 0.9599, 0.7886, 0.2601], ["O", 0.2523, 0.2442, 0.0477], ["Hf", 0.7533, 0.9854, 0.0717], ["Hf", 0.3414, 0.8435, 0.7349], ["Si", 0.475, 0.5639, 0.6458], ["O", 0.958, 0.5199, 0.2136], ["N", 0.9399, 0.4495, 0.4544], ["Hf", 0.2743, 0.0093, 0.4544], ["Hf", 0.7736, 0.5045, 0.1996], ["O", 0.6402, 0.885, 0.2051], ["O", 0.3795, 0.5346, 0.305], ["O", 0.2189, 0.5278, 0.1089], ["O", 0.0727, 0.1242, 0.9504], ["Hf", 0.3979, 0.5383, 0.121], ["N", 0.4525, 0.8813, 0.8798], ["Hf", 0.4913, 0.995, 0.2095], ["Hf", 0.2858, 0.8476, 0.9992], ["O", 0.6934, 0.3494, 0.7971], ["O", 0.2378, 0.7316, 0.8464], ["N", 0.4493, 0.6234, 0.5054], ["O", 0.7343, 0.3112, 0.5569], ["O", 0.8665, 0.9357, 0.4542], ["Si", 0.6415, 0.356, 0.6642], ["O", 0.2929, 0.8461, 0.5568], ["Hf", 0.8422, 0.7309, 0.9395], ["N", 0.1438, 0.8974, 0.1121], ["O", 0.95, 0.7092, 0.5508], ["Hf", 0.6902, 0.4746, 0.9226], ["O", 0.532, 0.5364, 0.9754], ["O", 0.8258, 0.5618, 0.0183], ["N", 0.1566, 0.5494, 0.6287], ["O", 0.6382, 0.061, 0.5346], ["Hf", 0.1978, 0.0838, 0.1208], ["O", 0.022, 0.1462, 0.1785], ["O", 0.4888, 0.3701, 0.427], ["N", 0.7145, 0.3916, 0.3389], ["O", 0.1428, 0.2641, 0.6891], ["Hf", 0.9042, 0.878, 0.625], ["O", 0.2317, 0.9553, 0.8416], ["O", 0.3243, 0.1987, 0.8212], ["O", 0.8864, 0.2176, 0.4164], ["Hf", 0.1378, 0.0936, 0.7742], ["O", 0.9371, 0.4473, 0.6952], ["O", 0.405, 0.7146, 0.0539], ["Hf", 0.5409, 0.7221, 0.9125], ["O", 0.9885, 0.3382, 0.0304], ["N", 0.5343, 0.1649, 0.2808], ["Si", 0.9736, 0.1936, 0.04], ["N", 0.5971, 0.0794, 0.0536], ["O", 0.5895, 0.5664, 0.2063], ["O", 0.0142, 0.6933, 0.0423], ["O", 0.3965, 0.1674, 0.4737], ["N", 0.2359, 0.3574, 0.4679], ["O", 0.3728, 0.4544, 0.6655], ["Hf", 0.26, 0.5572, 0.7955], ["N", 0.4043, 0.9185, 0.3528], ["O", 0.0111, 0.0047, 0.6882], ["O", 0.5902, 0.0712, 0.7752], ["O", 0.5253, 0.2697, 0.6376], ["O", 0.2643, 0.1343, 0.2832], ["Hf", 0.4781, 0.0645, 0.9156], ["Hf", 0.274, 0.5427, 0.4641], ["Hf", 0.3537, 0.2867, 0.3249], ["Si", 0.0168, 0.8176, 0.1247], ["N", 0.4382, 0.6622, 0.7556], ["Hf", 0.5869, 0.209, 0.4531], ["Si", 0.826, 0.3523, 0.4369], ["O", 0.9049, 0.8779, 0.0422], ["Hf", 0.9742, 0.6179, 0.3775], ["O", 0.1502, 0.6257, 0.3759], ["Hf", 0.5778, 0.2543, 0.1204], ["O", 0.4319, 0.3573, 0.1689], ["Hf", 0.5615, 0.5249, 0.3765], ["O", 0.1035, 0.008, 0.4107], ["O", 0.3179, 0.4316, 0.9124], ["Hf", 0.0536, 0.5088, 0.0518], ["N", 0.362, 0.0063, 0.0704], ["O", 0.8423, 0.1364, 0.0195], ["O", 0.8257, 0.0008, 0.2382], ["O", 0.267, 0.0787, 0.63], ["O", 0.6916, 0.829, 0.9726], ["O", 0.7426, 0.9092, 0.6876], ["Si", 0.3359, 0.2901, 0.9397], ["O", 0.7011, 0.6398, 0.8429], ["O", 0.4796, 0.2598, 0.9626], ["O", 0.086, 0.5465, 0.8678], ["Hf", 0.4728, 0.8115, 0.4792], ["Hf", 0.9984, 0.6061, 0.7089], ["Hf", 0.77, 0.8349, 0.3271], ["O", 0.5051, 0.8993, 0.6369], ["O", 0.707, 0.3729, 0.078], ["O", 0.6074, 0.4975, 0.631], ["O", 0.926, 0.7609, 0.7844], ["Si", 0.6232, 0.9885, 0.6612]]}, "structure_after_r2scan": {"lattice_angstrom": [[11.203, -0.277, 0.19], [-0.277, 10.858, 0.26], [0.19, 0.26, 11.155]], "sites_fractional": [["O", 0.6275, 0.7593, 0.4363], ["Hf", 0.0747, 0.3778, 0.5831], ["Hf", 0.3366, 0.2576, 0.626], ["Hf", 0.9566, 0.0643, 0.3479], ["O", 0.7809, 0.6247, 0.3507], ["O", 0.9387, 0.7828, 0.2484], ["O", 0.247, 0.2301, 0.0386], ["Hf", 0.7514, 0.9863, 0.0783], ["Hf", 0.332, 0.8726, 0.7351], ["Si", 0.4703, 0.5624, 0.6405], ["O", 0.9507, 0.5287, 0.213], ["N", 0.9584, 0.4426, 0.4527], ["Hf", 0.2739, 0.012, 0.4568], ["Hf", 0.7728, 0.4885, 0.203], ["O", 0.6392, 0.8803, 0.2135], ["O", 0.3389, 0.5064, 0.2903], ["O", 0.2057, 0.5463, 0.0929], ["O", 0.0535, 0.1319, 0.9369], ["Hf", 0.3783, 0.5309, 0.1111], ["N", 0.4465, 0.8882, 0.8756], ["Hf", 0.492, 0.9877, 0.2116], ["Hf", 0.2828, 0.8456, 0.0038], ["O", 0.6787, 0.369, 0.7909], ["O", 0.2444, 0.7334, 0.844], ["N", 0.4374, 0.6173, 0.4974], ["O", 0.746, 0.3224, 0.5606], ["O", 0.8626, 0.9202, 0.4527], ["Si", 0.6431, 0.3633, 0.6551], ["O", 0.2908, 0.8342, 0.562], ["Hf", 0.8376, 0.7395, 0.9365], ["N", 0.1412, 0.8967, 0.1176], ["O", 0.9497, 0.7027, 0.5515], ["Hf", 0.6815, 0.482, 0.9231], ["O", 0.5302, 0.5423, 0.9825], ["O", 0.8216, 0.5652, 0.0149], ["N", 0.1621, 0.5471, 0.6298], ["O", 0.653, 0.0752, 0.5267], ["Hf", 0.2084, 0.0796, 0.1419], ["O", 0.0288, 0.1394, 0.1773], ["O", 0.5091, 0.3868, 0.4105], ["N", 0.7415, 0.3499, 0.3345], ["O", 0.1475, 0.251, 0.6891], ["Hf", 0.9, 0.869, 0.6265], ["O", 0.2222, 0.956, 0.8588], ["O", 0.3277, 0.2015, 0.8167], ["O", 0.9132, 0.2038, 0.443], ["Hf", 0.1272, 0.0856, 0.7815], ["O", 0.9423, 0.4347, 0.6963], ["O", 0.4059, 0.7151, 0.0526], ["Hf", 0.5375, 0.7291, 0.9046], ["O", 0.9927, 0.3419, 0.041], ["N", 0.5343, 0.1604, 0.279], ["Si", 0.9769, 0.1937, 0.0437], ["N", 0.5995, 0.0795, 0.0522], ["O", 0.6033, 0.5586, 0.2266], ["O", 0.007, 0.7063, 0.0299], ["O", 0.3956, 0.1734, 0.4758], ["N", 0.2429, 0.36, 0.4804], ["O", 0.3769, 0.444, 0.6813], ["Hf", 0.2617, 0.5592, 0.7941], ["N", 0.4, 0.9185, 0.3613], ["O", 0.0092, 0.9953, 0.6867], ["O", 0.6043, 0.0783, 0.7707], ["O", 0.5298, 0.2731, 0.6257], ["O", 0.2694, 0.1435, 0.2934], ["Hf", 0.4909, 0.0684, 0.9137], ["Hf", 0.2659, 0.5531, 0.4508], ["Hf", 0.3602, 0.3091, 0.3334], ["Si", 0.0076, 0.8245, 0.1167], ["N", 0.4443, 0.6642, 0.7465], ["Hf", 0.5971, 0.2235, 0.4363], ["Si", 0.8464, 0.3366, 0.4413], ["O", 0.9025, 0.8901, 0.0352], ["Hf", 0.9745, 0.6174, 0.3785], ["O", 0.1463, 0.647, 0.3709], ["Hf", 0.5692, 0.2528, 0.118], ["O", 0.4251, 0.3533, 0.1582], ["Hf", 0.599, 0.5612, 0.4005], ["O", 0.1049, 0.9992, 0.4076], ["O", 0.3188, 0.4346, 0.9215], ["Hf", 0.0427, 0.5196, 0.0473], ["N", 0.3654, 0.0014, 0.0782], ["O", 0.8402, 0.1458, 0.0351], ["O", 0.8262, 0.9987, 0.2436], ["O", 0.2722, 0.0556, 0.6419], ["O", 0.6883, 0.8345, 0.9726], ["O", 0.7373, 0.9069, 0.6796], ["Si", 0.3369, 0.2874, 0.9343], ["O", 0.699, 0.6501, 0.8408], ["O", 0.478, 0.2604, 0.9584], ["O", 0.0847, 0.5468, 0.8649], ["Hf", 0.4624, 0.8122, 0.4915], ["Hf", 0.0026, 0.5987, 0.7072], ["Hf", 0.7684, 0.8271, 0.3299], ["O", 0.5039, 0.9164, 0.6318], ["O", 0.7026, 0.3734, 0.0771], ["O", 0.6064, 0.507, 0.6089], ["O", 0.9255, 0.754, 0.7798], ["Si", 0.6296, 0.9992, 0.6546]]}, "run_times": ["r²SCAN and HSE06 on the channel in our DFT code, 2 runs (3 to 12 atoms): 17 to 235 s each on 16 vCPUs (AMD EPYC, Intel Xeon).", "melt, quench and vibrations of the glass with PET-MAD, 6 runs (99 atoms): 924 to 2,653 s each on 4 vCPUs (AMD EPYC, Intel Xeon).", "r²SCAN relaxation of the glass in our DFT code, 6 runs (99 atoms): 152 to 981 s each on 16 vCPUs (AMD EPYC, Intel Xeon).", "levels of the glass in our DFT code, once with HSE06 and twice with dielectric-dependent PBE0, 6 runs (99 atoms): 371 to 793 s each on 16 vCPUs (AMD EPYC, Intel Xeon).", "melt and quench of the film with PET-MAD, 16 runs (153 atoms): 933 to 1,965 s each on 4 vCPUs (AMD EPYC, Intel Xeon).", "relaxation of the sheet on the film with PET-MAD and D3, 16 runs (189 atoms): 370 to 1,001 s each on 4 vCPUs (AMD EPYC, Intel Xeon).", "r²SCAN+rVV10 relaxation of the stack in our DFT code, 16 runs (189 atoms): 131 to 478 s each on 16 vCPUs (AMD EPYC, Intel Xeon)."]}